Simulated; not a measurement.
{"formula": "CdO", "space_group": "Fm-3m", "property": "relaxed structure and ground state", "method": {"name": "r²SCAN", "program": "dft", "in_general": "The crystal is relaxed with density functional theory in a plane-wave PAW code, using r²SCAN, a meta-GGA functional, with spin. DFT starts from a learned potential's guess (PET-MAD or PET-OMat) where that lies near the starting structure, and from the starting structure too where the guess goes far. A few collinear magnetic orders are tried wherever a moment survives, and the relaxation keeps the starting symmetry unless such an order lowers it. All this is at 0 K, for perfectly ordered crystals, without zero-point energy, spin–orbit coupling, a Hubbard U or long-range dispersion forces."}, "values": {"volume_Å3_per_atom": 13.03, "density_g_per_cm3": 8.18, "formation_energy_eV_per_atom": -1.257, "cohesive_energy_eV_per_atom": 3.21, "band_gap_eV": 0.1, "least_direct_gap_eV": 1.45, "magnetic_order": "none"}, "structure": {"cell": {"a": 4.706}, "sites": [["Cd", "4a", 0, 0, 0], ["O", "4b", 0.5, 0.5, 0.5]], "relaxed_in": "r²SCAN", "starting_structure": "a measured one from the Crystallography Open Database", "before_relaxation": {"space_group": "Fm-3m", "cell": {"a": 4.696}, "sites": [["Cd", "4a", 0, 0, 0], ["O", "4b", 0.5, 0.5, 0.5]]}}, "measured": ["Measured at an unlisted temperature: a = 4.696 Å (Zhang, Physics and Chemistry of Minerals, 1999; COD 9006671). The relaxed volume is 0.6% larger."], "notes_on_the_results": {"notes": ["Relaxed CdO: space group Fm-3m, 2 atoms in the primitive cell, 13.03 Å³ per atom, 8.18 g/cm³", "Neighbours: Cd has 6 O at 2.35 Å [CdO₆ octahedron]. O has 6 Cd at 2.35 Å. The shortest Cd–Cd distance is 3.33 Å.", "Formation energy: −1.257 eV per atom, from hcp Cd (space group P6_3/mmc) and O₂ molecules.", "Magnetism: no moments. No lower state came from starting with parallel spins.", "Band gap (r²SCAN): 0.10 eV, indirect, from L to Γ. The least direct gap is 1.45 eV, at Γ."]}, "run_times": {"this_calculation": ["r²SCAN single point, 5 runs (2 atoms): from 1 s (7×7×7 k-mesh, spin-polarised) to 2 s (9×9×9 k-mesh, spin-polarised, light settings) on 4 vCPUs, summing to 6 s.", "r²SCAN relaxation, 2 runs (2 atoms, 3 steps): 2 s (9×9×9 k-mesh) and 5 s (20×20×20 k-mesh) on 4 vCPUs (Intel Xeon).", "r²SCAN single point with band energies, 2 runs (2 atoms, 12×12×12 k-mesh): 2 s (bands at 5 k-points) and 3 s (bands at 256 k-points) on 4 vCPUs (Intel Xeon).", "Together these used 72 vCPU-seconds."]}}